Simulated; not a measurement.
{"series": "Guests in Cu, on the host's site", "what_changes": "the guest", "about": "These values are gathered from the members' own records, and the series may have further members that aren't given here. A pair of members is compared in the methods that have both. The methods disagree on it if two put it in opposite orders, each by more than any stated margin, and it's otherwise too close to tell if one is within that margin. Signs are counted likewise. A percentage is null where the mean size is within the margin. Agreement between methods doesn't show that they're right.", "quantities": [{"quantity": "the solution energy from the guest's element, with the replaced atom going to its own pure element, in eV", "methods_and_checks": ["Calculated in the DFT code at 0 K, at r²SCAN's structures, which began from a learned potential's search. The other methods are single points. These solution energies haven't been checked against measurements."], "members": [{"member": "Li", "r²SCAN": -0.05, "PBEsol": -0.08, "RPBE": -0.18, "optB86b-vdW": -0.14}, {"member": "Be", "r²SCAN": 0.04, "PBEsol": 0.01, "RPBE": 0.12, "optB86b-vdW": 0.08}, {"member": "Na", "r²SCAN": 1.59, "PBEsol": 1.7, "RPBE": 1.43, "optB86b-vdW": 1.45}, {"member": "Al", "r²SCAN": -0.73, "PBEsol": -0.69, "RPBE": -0.63, "optB86b-vdW": -0.66}, {"member": "Si", "r²SCAN": -0.29, "PBEsol": -0.42, "RPBE": -0.12, "optB86b-vdW": -0.18}, {"member": "K", "r²SCAN": 4.21, "PBEsol": 4.19, "RPBE": 3.95, "optB86b-vdW": 3.76}, {"member": "Ca", "r²SCAN": 1.4, "PBEsol": 1.33, "RPBE": 1.15, "optB86b-vdW": 1.02}, {"member": "Sc", "r²SCAN": -0.18, "PBEsol": -0.19, "RPBE": -0.22, "optB86b-vdW": -0.31}, {"member": "Ti", "r²SCAN": 0.16, "PBEsol": 0.15, "RPBE": 0.21, "optB86b-vdW": 0.13}, {"member": "Fe", "r²SCAN": 0.71, "PBEsol": 0.87, "RPBE": 0.75, "optB86b-vdW": 0.83}, {"member": "Co", "r²SCAN": 0.46, "PBEsol": 0.7, "RPBE": 0.66, "optB86b-vdW": 0.69}, {"member": "Ni", "r²SCAN": 0.06, "PBEsol": -0.03, "RPBE": 0.0, "optB86b-vdW": -0.02}, {"member": "Y", "r²SCAN": 0.86, "PBEsol": 0.8, "RPBE": 0.58, "optB86b-vdW": 0.57}, {"member": "Mo", "r²SCAN": 1.91, "PBEsol": 1.84, "RPBE": 1.82, "optB86b-vdW": 1.8}, {"member": "Ru", "r²SCAN": 1.04, "PBEsol": 1.09, "RPBE": 1.02, "optB86b-vdW": 1.04}, {"member": "Rh", "r²SCAN": 0.0, "PBEsol": 0.06, "RPBE": 0.0, "optB86b-vdW": 0.03}, {"member": "Ag", "r²SCAN": 0.56, "PBEsol": 0.47, "RPBE": 0.46, "optB86b-vdW": 0.46}, {"member": "Cd", "r²SCAN": 0.56, "PBEsol": 0.53, "RPBE": 0.54, "optB86b-vdW": 0.5}, {"member": "Sb", "r²SCAN": 0.79, "PBEsol": 0.75, "RPBE": 0.75, "optB86b-vdW": 0.79}, {"member": "La", "r²SCAN": 2.13, "PBEsol": 2.05, "RPBE": 1.66, "optB86b-vdW": 1.77}, {"member": "Hf", "r²SCAN": 0.33, "PBEsol": 0.3, "RPBE": 0.27, "optB86b-vdW": 0.24}, {"member": "W", "r²SCAN": 2.23, "PBEsol": 2.11, "RPBE": 2.15, "optB86b-vdW": 2.1}, {"member": "Os", "r²SCAN": 1.55, "PBEsol": 1.59, "RPBE": 1.56, "optB86b-vdW": 1.54}, {"member": "Ir", "r²SCAN": 0.27, "PBEsol": 0.37, "RPBE": 0.33, "optB86b-vdW": 0.34}, {"member": "Bi", "r²SCAN": 1.94, "PBEsol": 1.84, "RPBE": 1.72, "optB86b-vdW": 1.77}], "agreement": {"margin": 0.05, "PBEsol against r²SCAN": {"on_each_member's_sign": {"agree": 21, "disagree": 0, "too_close_to_tell": 4}, "on_each_pair's_order": {"agree": 285, "disagree": 6, "too_close_to_tell": 9}, "mean_difference": -0.0084, "mean_absolute_difference_as_percent_of_the_mean_size": 7.5, "mean_absolute_difference_in_changes_between_members_as_percent_of_their_mean_size": 8.6}, "RPBE against r²SCAN": {"on_each_member's_sign": {"agree": 21, "disagree": 0, "too_close_to_tell": 4}, "on_each_pair's_order": {"agree": 280, "disagree": 10, "too_close_to_tell": 10}, "mean_difference": -0.0628, "mean_absolute_difference_as_percent_of_the_mean_size": 12.4, "mean_absolute_difference_in_changes_between_members_as_percent_of_their_mean_size": 14.6}, "optB86b-vdW against r²SCAN": {"on_each_member's_sign": {"agree": 21, "disagree": 0, "too_close_to_tell": 4}, "on_each_pair's_order": {"agree": 280, "disagree": 7, "too_close_to_tell": 13}, "mean_difference": -0.078, "mean_absolute_difference_as_percent_of_the_mean_size": 13.7, "mean_absolute_difference_in_changes_between_members_as_percent_of_their_mean_size": 15.6}}}, {"quantity": "the migration barrier of the guest and a vacancy as a pair, along the easiest direction, in eV", "methods_and_checks": ["Calculated in the DFT code at 0 K, at r²SCAN's structures, which began from a learned potential's search. The other methods are single points. In metals, solutes' activation energies by vacancies were on average 6% off the measured ones, and their differences 74%. That misses our mark for the differences."], "members": [{"member": "Li", "r²SCAN": 0.77, "PBEsol": 0.79, "RPBE": 0.64, "optB86b-vdW": 0.7}, {"member": "Be", "r²SCAN": 0.65, "PBEsol": 0.66, "RPBE": 0.56, "optB86b-vdW": 0.56}, {"member": "Na", "r²SCAN": 0.8, "PBEsol": 0.83, "RPBE": 0.67, "optB86b-vdW": 0.73}, {"member": "Al", "r²SCAN": 0.77, "PBEsol": 0.79, "RPBE": 0.65, "optB86b-vdW": 0.71}, {"member": "Si", "r²SCAN": 0.76, "PBEsol": 0.71, "RPBE": 0.64, "optB86b-vdW": 0.63}, {"member": "K", "note": "In r²SCAN the guest binds a vacancy by more than one costs, so in equilibrium most guests would be paired, and its activation energy with equilibrium vacancies counts from the pair. Clusters with more vacancies weren't tried. Its own record lists a doubt.", "r²SCAN": 1.24, "PBEsol": 1.23, "RPBE": 1.06, "optB86b-vdW": 1.12}, {"member": "Ca", "r²SCAN": 0.95, "PBEsol": 0.95, "RPBE": 0.78, "optB86b-vdW": 0.83}, {"member": "Sc", "r²SCAN": 0.73, "PBEsol": 0.75, "RPBE": 0.59, "optB86b-vdW": 0.65}, {"member": "Ti", "r²SCAN": 0.74, "PBEsol": 0.74, "RPBE": 0.64, "optB86b-vdW": 0.68}, {"member": "Fe", "r²SCAN": 0.79, "PBEsol": 0.88, "RPBE": 0.73, "optB86b-vdW": 0.8}, {"member": "Co", "r²SCAN": 0.83, "PBEsol": 1.05, "RPBE": 0.8, "optB86b-vdW": 0.94}, {"member": "Ni", "r²SCAN": 1.16, "PBEsol": 1.18, "RPBE": 0.99, "optB86b-vdW": 1.06}, {"member": "Cu (the host's own)", "r²SCAN": 0.81, "PBEsol": 0.82, "RPBE": 0.67, "optB86b-vdW": 0.73}, {"member": "Y", "r²SCAN": 0.88, "PBEsol": 0.88, "RPBE": 0.69, "optB86b-vdW": 0.77}, {"member": "Mo", "r²SCAN": 0.85, "PBEsol": 0.94, "RPBE": 0.89, "optB86b-vdW": 0.9}, {"member": "Ru", "r²SCAN": 1.22, "PBEsol": 1.29, "RPBE": 1.17, "optB86b-vdW": 1.19}, {"member": "Rh", "r²SCAN": 1.25, "PBEsol": 1.29, "RPBE": 1.13, "optB86b-vdW": 1.17}, {"member": "Ag", "r²SCAN": 0.8, "PBEsol": 0.81, "RPBE": 0.67, "optB86b-vdW": 0.72}, {"member": "Cd", "r²SCAN": 0.82, "PBEsol": 0.83, "RPBE": 0.68, "optB86b-vdW": 0.74}, {"member": "Sb", "r²SCAN": 0.9, "PBEsol": 0.9, "RPBE": 0.75, "optB86b-vdW": 0.82}, {"member": "La", "note": "In r²SCAN the guest binds a vacancy by more than one costs, so in equilibrium most guests would be paired, and its activation energy with equilibrium vacancies counts from the pair. Clusters with more vacancies weren't tried. Its own record lists a doubt.", "r²SCAN": 1.33, "PBEsol": 1.3, "RPBE": 1.08, "optB86b-vdW": 1.2}, {"member": "Hf", "r²SCAN": 0.7, "PBEsol": 0.71, "RPBE": 0.57, "optB86b-vdW": 0.63}, {"member": "W", "r²SCAN": 1.15, "PBEsol": 1.13, "RPBE": 1.11, "optB86b-vdW": 1.08}, {"member": "Os", "r²SCAN": 1.57, "PBEsol": 1.57, "RPBE": 1.46, "optB86b-vdW": 1.46}, {"member": "Ir", "r²SCAN": 1.53, "PBEsol": 1.54, "RPBE": 1.4, "optB86b-vdW": 1.41}, {"member": "Bi", "r²SCAN": 0.92, "PBEsol": 0.93, "RPBE": 0.77, "optB86b-vdW": 0.84}], "agreement": {"margin": 0.05, "PBEsol against r²SCAN": {"on_each_member's_sign": {"agree": 26, "disagree": 0}, "on_each_pair's_order": {"agree": 249, "disagree": 3, "too_close_to_tell": 73}, "mean_difference": 0.0223, "mean_absolute_difference_as_percent_of_the_mean_size": 3.2, "mean_absolute_difference_in_changes_between_members_as_percent_of_their_mean_size": 16.7}, "RPBE against r²SCAN": {"on_each_member's_sign": {"agree": 26, "disagree": 0}, "on_each_pair's_order": {"agree": 235, "disagree": 3, "too_close_to_tell": 87}, "mean_difference": -0.12, "mean_absolute_difference_as_percent_of_the_mean_size": 12.9, "mean_absolute_difference_in_changes_between_members_as_percent_of_their_mean_size": 22.2}, "optB86b-vdW against r²SCAN": {"on_each_member's_sign": {"agree": 26, "disagree": 0}, "on_each_pair's_order": {"agree": 244, "disagree": 5, "too_close_to_tell": 76}, "mean_difference": -0.0712, "mean_absolute_difference_as_percent_of_the_mean_size": 8.8, "mean_absolute_difference_in_changes_between_members_as_percent_of_their_mean_size": 19.1}}}, {"quantity": "the activation energy with equilibrium vacancies, in eV", "methods_and_checks": ["Calculated in the DFT code at 0 K, at r²SCAN's structures, which began from a learned potential's search. The other methods are single points. In metals, solutes' activation energies by vacancies were on average 6% off the measured ones, and their differences 74%. That misses our mark for the differences."], "members": [{"member": "Li", "r²SCAN": 1.89, "PBEsol": 2.0, "RPBE": 1.57, "optB86b-vdW": 1.81}, {"member": "Be", "r²SCAN": 1.79, "PBEsol": 1.87, "RPBE": 1.5, "optB86b-vdW": 1.68}, {"member": "Na", "r²SCAN": 1.61, "PBEsol": 1.72, "RPBE": 1.31, "optB86b-vdW": 1.55}, {"member": "Al", "r²SCAN": 1.87, "PBEsol": 1.95, "RPBE": 1.57, "optB86b-vdW": 1.78}, {"member": "Si", "r²SCAN": 1.79, "PBEsol": 1.81, "RPBE": 1.49, "optB86b-vdW": 1.64}, {"member": "K", "note": "In r²SCAN the guest binds a vacancy by more than one costs, so in equilibrium most guests would be paired, and its activation energy with equilibrium vacancies counts from the pair. Clusters with more vacancies weren't tried. Its own record lists a doubt.", "r²SCAN": 1.24, "PBEsol": 1.36, "RPBE": 1.06, "optB86b-vdW": 1.21}, {"member": "Ca", "r²SCAN": 1.34, "PBEsol": 1.46, "RPBE": 1.1, "optB86b-vdW": 1.31}, {"member": "Sc", "r²SCAN": 1.61, "PBEsol": 1.71, "RPBE": 1.36, "optB86b-vdW": 1.56}, {"member": "Ti", "r²SCAN": 1.85, "PBEsol": 1.94, "RPBE": 1.55, "optB86b-vdW": 1.77}, {"member": "Fe", "r²SCAN": 1.93, "PBEsol": 2.1, "RPBE": 1.68, "optB86b-vdW": 1.92}, {"member": "Co", "r²SCAN": 1.98, "PBEsol": 2.26, "RPBE": 1.75, "optB86b-vdW": 2.04}, {"member": "Ni", "r²SCAN": 2.31, "PBEsol": 2.43, "RPBE": 1.95, "optB86b-vdW": 2.2}, {"member": "Cu (the host's own)", "r²SCAN": 1.97, "PBEsol": 2.07, "RPBE": 1.64, "optB86b-vdW": 1.87}, {"member": "Y", "r²SCAN": 1.29, "PBEsol": 1.4, "RPBE": 1.08, "optB86b-vdW": 1.26}, {"member": "Mo", "r²SCAN": 1.96, "PBEsol": 2.14, "RPBE": 1.82, "optB86b-vdW": 2.0}, {"member": "Ru", "r²SCAN": 2.37, "PBEsol": 2.54, "RPBE": 2.12, "optB86b-vdW": 2.32}, {"member": "Rh", "r²SCAN": 2.41, "PBEsol": 2.55, "RPBE": 2.09, "optB86b-vdW": 2.32}, {"member": "Ag", "r²SCAN": 1.8, "PBEsol": 1.93, "RPBE": 1.51, "optB86b-vdW": 1.74}, {"member": "Cd", "r²SCAN": 1.71, "PBEsol": 1.82, "RPBE": 1.42, "optB86b-vdW": 1.64}, {"member": "Sb", "r²SCAN": 1.62, "PBEsol": 1.7, "RPBE": 1.36, "optB86b-vdW": 1.55}, {"member": "La", "note": "In r²SCAN the guest binds a vacancy by more than one costs, so in equilibrium most guests would be paired, and its activation energy with equilibrium vacancies counts from the pair. Clusters with more vacancies weren't tried. Its own record lists a doubt.", "r²SCAN": 1.33, "PBEsol": 1.3, "RPBE": 1.08, "optB86b-vdW": 1.2}, {"member": "Hf", "r²SCAN": 1.63, "PBEsol": 1.71, "RPBE": 1.39, "optB86b-vdW": 1.57}, {"member": "W", "r²SCAN": 2.26, "PBEsol": 2.33, "RPBE": 2.05, "optB86b-vdW": 2.18}, {"member": "Os", "r²SCAN": 2.69, "PBEsol": 2.79, "RPBE": 2.39, "optB86b-vdW": 2.57}, {"member": "Ir", "r²SCAN": 2.65, "PBEsol": 2.77, "RPBE": 2.32, "optB86b-vdW": 2.52}, {"member": "Bi", "r²SCAN": 1.45, "PBEsol": 1.53, "RPBE": 1.21, "optB86b-vdW": 1.39}], "agreement": {"margin": 0.05, "PBEsol against r²SCAN": {"on_each_member's_sign": {"agree": 26, "disagree": 0}, "on_each_pair's_order": {"agree": 294, "disagree": 1, "too_close_to_tell": 30}, "mean_difference": 0.109, "mean_absolute_difference_as_percent_of_the_mean_size": 6.0, "mean_absolute_difference_in_changes_between_members_as_percent_of_their_mean_size": 12.5}, "RPBE against r²SCAN": {"on_each_member's_sign": {"agree": 26, "disagree": 0}, "on_each_pair's_order": {"agree": 293, "disagree": 0, "too_close_to_tell": 32}, "mean_difference": -0.268, "mean_absolute_difference_as_percent_of_the_mean_size": 14.4, "mean_absolute_difference_in_changes_between_members_as_percent_of_their_mean_size": 12.5}, "optB86b-vdW against r²SCAN": {"on_each_member's_sign": {"agree": 26, "disagree": 0}, "on_each_pair's_order": {"agree": 294, "disagree": 0, "too_close_to_tell": 31}, "mean_difference": -0.0673, "mean_absolute_difference_as_percent_of_the_mean_size": 4.0, "mean_absolute_difference_in_changes_between_members_as_percent_of_their_mean_size": 11.9}}}, {"quantity": "the binding energy of the lowest pair of the guest and a vacancy, positive where they attract, in eV", "methods_and_checks": ["Calculated in the DFT code at 0 K, at r²SCAN's structures, which began from a learned potential's search. The other methods are single points. In metals, solutes' activation energies by vacancies were on average 6% off the measured ones, and their differences 74%. That misses our mark for the differences."], "members": [{"member": "Li", "r²SCAN": 0.04, "PBEsol": 0.04, "RPBE": 0.03, "optB86b-vdW": 0.03}, {"member": "Be", "r²SCAN": 0.03, "PBEsol": 0.03, "RPBE": 0.02, "optB86b-vdW": 0.02}, {"member": "Na", "r²SCAN": 0.35, "PBEsol": 0.35, "RPBE": 0.32, "optB86b-vdW": 0.32}, {"member": "Al", "r²SCAN": 0.05, "PBEsol": 0.09, "RPBE": 0.04, "optB86b-vdW": 0.07}, {"member": "Si", "r²SCAN": 0.13, "PBEsol": 0.15, "RPBE": 0.11, "optB86b-vdW": 0.13}, {"member": "K", "note": "In r²SCAN the guest binds a vacancy by more than one costs, so in equilibrium most guests would be paired, and its activation energy with equilibrium vacancies counts from the pair. Clusters with more vacancies weren't tried. Its own record lists a doubt.", "r²SCAN": 1.16, "PBEsol": 1.12, "RPBE": 1.02, "optB86b-vdW": 1.05}, {"member": "Ca", "r²SCAN": 0.76, "PBEsol": 0.74, "RPBE": 0.64, "optB86b-vdW": 0.67}, {"member": "Sc", "r²SCAN": 0.28, "PBEsol": 0.28, "RPBE": 0.2, "optB86b-vdW": 0.23}, {"member": "Ti", "r²SCAN": 0.05, "PBEsol": 0.06, "RPBE": 0.05, "optB86b-vdW": 0.05}, {"member": "Fe", "r²SCAN": 0.01, "PBEsol": 0.03, "RPBE": 0.02, "optB86b-vdW": 0.02}, {"member": "Co", "r²SCAN": 0.01, "PBEsol": 0.04, "RPBE": 0.02, "optB86b-vdW": 0.03}, {"member": "Ni", "r²SCAN": 0.0, "PBEsol": 0.0, "RPBE": 0.0, "optB86b-vdW": 0.0}, {"member": "Y", "r²SCAN": 0.75, "PBEsol": 0.73, "RPBE": 0.58, "optB86b-vdW": 0.65}, {"member": "Mo", "r²SCAN": 0.05, "PBEsol": 0.05, "RPBE": 0.03, "optB86b-vdW": 0.04}, {"member": "Ru", "r²SCAN": 0.01, "PBEsol": 0.0, "RPBE": 0.01, "optB86b-vdW": 0.01}, {"member": "Rh", "r²SCAN": 0.0, "PBEsol": -0.01, "RPBE": 0.0, "optB86b-vdW": -0.01}, {"member": "Ag", "r²SCAN": 0.16, "PBEsol": 0.14, "RPBE": 0.13, "optB86b-vdW": 0.13}, {"member": "Cd", "r²SCAN": 0.26, "PBEsol": 0.26, "RPBE": 0.23, "optB86b-vdW": 0.24}, {"member": "Sb", "r²SCAN": 0.44, "PBEsol": 0.46, "RPBE": 0.36, "optB86b-vdW": 0.41}, {"member": "La", "note": "In r²SCAN the guest binds a vacancy by more than one costs, so in equilibrium most guests would be paired, and its activation energy with equilibrium vacancies counts from the pair. Clusters with more vacancies weren't tried. Its own record lists a doubt.", "r²SCAN": 1.38, "PBEsol": 1.34, "RPBE": 1.11, "optB86b-vdW": 1.25}, {"member": "Hf", "r²SCAN": 0.22, "PBEsol": 0.25, "RPBE": 0.15, "optB86b-vdW": 0.19}, {"member": "W", "r²SCAN": 0.05, "PBEsol": 0.06, "RPBE": 0.03, "optB86b-vdW": 0.04}, {"member": "Os", "r²SCAN": 0.04, "PBEsol": 0.03, "RPBE": 0.04, "optB86b-vdW": 0.03}, {"member": "Ir", "r²SCAN": 0.04, "PBEsol": 0.03, "RPBE": 0.04, "optB86b-vdW": 0.03}, {"member": "Bi", "r²SCAN": 0.63, "PBEsol": 0.65, "RPBE": 0.53, "optB86b-vdW": 0.59}], "agreement": {"margin": 0.05, "PBEsol against r²SCAN": {"on_each_member's_sign": {"agree": 12, "disagree": 0, "too_close_to_tell": 13}, "on_each_pair's_order": {"agree": 216, "disagree": 0, "too_close_to_tell": 84}, "mean_difference": 0.0008, "mean_absolute_difference_as_percent_of_the_mean_size": 5.5, "mean_absolute_difference_in_changes_between_members_as_percent_of_their_mean_size": 6.2}, "RPBE against r²SCAN": {"on_each_member's_sign": {"agree": 12, "disagree": 0, "too_close_to_tell": 13}, "on_each_pair's_order": {"agree": 213, "disagree": 0, "too_close_to_tell": 87}, "mean_difference": -0.0476, "mean_absolute_difference_as_percent_of_the_mean_size": 17.8, "mean_absolute_difference_in_changes_between_members_as_percent_of_their_mean_size": 18.2}, "optB86b-vdW against r²SCAN": {"on_each_member's_sign": {"agree": 12, "disagree": 0, "too_close_to_tell": 13}, "on_each_pair's_order": {"agree": 217, "disagree": 0, "too_close_to_tell": 83}, "mean_difference": -0.0272, "mean_absolute_difference_as_percent_of_the_mean_size": 11.3, "mean_absolute_difference_in_changes_between_members_as_percent_of_their_mean_size": 11.2}}}]}